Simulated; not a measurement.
{"formula": "Cs5Br4Cl", "space_group": "I4/mmm", "property": "refractive index and optical absorption", "method": {"name": "r²SCAN+rVV10 by independent particles, moved to HSE06's gap, without excitons, local fields, phonons or spin–orbit coupling", "program": "dft", "known_error": "In our tests on 54 crystals with direct gaps over 1.2 eV, it missed the refractive index measured below the gap by 3% on average, while Abbe numbers were about a quarter too high, and absorption near the edge was often only half the measured."}, "notes": ["The onsets rest on HSE06's gap, which is too narrow in such halides, and leave out excitons, which lower a real edge and so take back part of that error. In our tests on five, that gap lay from 1.5 eV under the measured edge of absorption to 0.3 above it.", "The remaining notes are on the crystal's structure and ground state.", "The gap of a halide in r²SCAN+rVV10 is typically 25 to 35% too narrow, by our tests."], "caution": "Some of these results are doubtful; see the notes after them.", "structure": {"cell": {"a": 5.07, "c": 35.805}, "sites": [["Cs", "2a", 0, 0, 0], ["Cs", "4e", 0, 0, 0.2001], ["Cs", "4e", 0, 0, 0.4026], ["Br", "4e", 0, 0, 0.0996], ["Br", "4e", 0, 0, 0.3012], ["Cl", "2b", 0, 0, 0.5]], "relaxed_in": "r²SCAN+rVV10", "starting_structure": "a calculated one from the Alexandria database"}, "values": {"refractive_index_at_long_wavelengths": 1.61, "electronic_permittivity": 2.6, "refractive_index_at_589_nm": 1.63, "birefringence_at_long_wavelengths": 0.0, "birefringence_at_589_nm": 0.0, "abbe_number": 39, "onset_of_direct_absorption_at_1_per_μm_eV": 5.64, "onset_above_band_gap_eV": 0.06, "onset_of_direct_absorption_at_10_per_μm_eV": 6.16, "direct_absorption_at_589_nm_per_μm": 0, "efficiency_of_an_ideal_solar_cell_0.5_μm_thick_by_direct_absorption_percent": 0.0}, "ground_state": {"method": "r²SCAN+rVV10", "program": "dft", "energy_above_hull_meV_per_atom": 45, "magnetic_order": "none"}, "notes_on_the_results": {"notes": ["Every transition is moved up by 0.71 eV, which makes the least direct gap 5.59 eV, as in HSE06. That is also its band gap.", "The transition across r²SCAN+rVV10's least direct gap, at Γ, is allowed: its Kane energy 2|p|²/m is 2.21 eV, as a mean over polarisations (3.3 across c and 0.00 along c). That is summed over the 4 transitions within about 0.03 eV of the lowest. Another strong transition lies only 0.07 eV higher, and isn't counted.", "The polarisations' onsets lie close together: their spread, from where one reaches 1 per μm to where all do, is 0.04 eV.", "Up to 13 eV, the mean ε₂, smoothed by 0.1 eV, has peaks of 2.9 at 8.0 eV, 3.6 at 9.3 eV and 3.3 at 10.2 eV.", "Spin–orbit coupling, which is left out, narrows the least direct gap by 0.20 eV, and may move the onsets by as much."]}, "run_times": {"this_property": ["HSE06 single point with band energies (10 atoms, 25 k-points, bands at 4 k-points): 20 s on 16 vCPUs (Intel Xeon).", "r²SCAN+rVV10 single point with independent-particle optics (10 atoms, 49 k-points, 116 bands, k·p interpolation between the k-points): 62 s on 4 vCPUs (Intel Xeon).", "r²SCAN+rVV10 single point with independent-particle optics (10 atoms, 49 k-points, 1 k-point for the optics, 39 empty bands): 38 s on 4 vCPUs (Intel Xeon).", "Together these used 12 vCPU-minutes."]}}